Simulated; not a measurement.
{"formula": "La2Ni3", "space_group": "Cmce", "property": "phonon-limited electrical resistivity", "method": {"name": "An attempt at harmonic phonons and their coupling to the electrons by linear response in r²SCAN, without spin–orbit coupling", "program": "dft", "known_error": "In our tests, several metals that have been made had an imaginary phonon in PBEsol, and of the 48 that didn't, three had one in r²SCAN."}, "values": {"resistivity_300K_microohm_cm": null}, "structure": {"cell": {"a": 4.96, "b": 9.621, "c": 7.943}, "sites": [["La", "8f", 0, 0.1539, 0.4052], ["Ni", "4a", 0, 0, 0], ["Ni", "8e", 0.25, 0.4113, 0.25]], "relaxed_in": "r²SCAN", "starting_structure": "a measured one from the Crystallography Open Database"}, "ground_state": {"method": "r²SCAN", "program": "dft", "energy_above_hull_meV_per_atom": 3, "magnetic_order": "none"}, "notes_on_the_results": {"notes": ["No value is given. In r²SCAN it has an imaginary harmonic phonon, of 1.2i meV at q = (0, 0.67, 0) in the reciprocal axes of the cell that is given, which is small enough to be an error of the meshes or the functional. In that phonon, La has 59% of the atoms' mean square displacement and Ni 41%. That displacement is 100% along a. Of the mean square motion between La and its nearest neighbours (Ni), 31% is along the bonds and the rest across them. The interpolated phonons have a larger imaginary one, of 1.4i meV at q = (0, 0.5, 0) in the reciprocal axes of the cell that is given, which may be a real instability or the interpolation's fault. There were 2 runs, in which the phonons' mesh, the k-points and the Fermi surface's mesh stood for supercells of the following widths. At 12, 37 and 100 Å, some phonons came out imaginary between the calculated wavevectors. At 15, 30 and 119 Å, a calculated phonon was imaginary, at 1.2i meV. No larger mesh was tried, by our limits on a calculation's memory and time."]}, "run_times": {"this_property": ["r²SCAN single point, 2 runs (10 atoms): 9 s (75 k-points) and 32 s (480 k-points) on 4 vCPUs (Intel Xeon).", "r²SCAN relaxation (10 atoms, 240 k-points, 2 steps): 39 s on 4 vCPUs (Intel Xeon Platinum 8488C).", "r²SCAN DFPT electron–phonon coupling with its ground state, Boltzmann resistivity and Eliashberg equations, stopped early after an imaginary phonon, 2 runs (10 atoms): 1.8 h (144 k-points, 18-point q-mesh) and 2.5 h (324 k-points, 12-point q-mesh) on 60 vCPUs (AMD EPYC).", "Together these used 256 vCPU-hours."]}}